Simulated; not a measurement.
{"formula": "BaSrSiS4", "space_group": "P2_1/m", "property": "shifts of the vibrations at Γ with pressure", "method": {"name": "harmonic modes at Γ, from force constants by displacements in r²SCAN+rVV10, in cells with 2% less and more volume, with the shape and atoms relaxed", "program": "The DFT code, with our own scripts for the modes and their slopes", "known_error": "In our tests on 14 insulators without moments, half of 62 measured slopes, all under 10 cm⁻¹ per GPa, were met within 0.4, and nine in ten within 1.1."}, "notes": ["A Grüneisen parameter is −d ln ν/d ln V, and a slope is that times the frequency over the bulk modulus, both at zero pressure and 0 K.", "Under 50 cm⁻¹ neither a Grüneisen parameter nor a slope counts as a value, since a small error in the forces can change them much.", "In our tests, two codes' Grüneisen parameters differed by up to 0.15 for lines above 170 cm⁻¹, and mostly by up to 0.4 for those from 90 to 150, and none under 90 was compared. For a line near 90 cm⁻¹ that pressure softens fast, they were −5.9 and −4.4.", "Polar modes are taken at their transverse frequencies.", "The cell's angles change too, so the axes' changes needn't add up to the volume's.", "The remaining notes are on the crystal's structure and ground state.", "The gap in r²SCAN+rVV10 is typically 20 to 30% too narrow, by our tests."], "structure": {"cell": {"a": 6.552, "b": 6.684, "c": 8.597, "beta": 108.87}, "sites": [["Ba", "2e", 0.2116, 0.25, 0.4226], ["Sr", "2e", 0.283, 0.25, 0.9544], ["Si", "2e", 0.7088, 0.25, 0.7994], ["S", "2e", 0.8799, 0.25, 0.0546], ["S", "2e", 0.908, 0.25, 0.6467], ["S", "4f", 0.5006, 0.4998, 0.2562]], "relaxed_in": "r²SCAN+rVV10", "starting_structure": "a calculated one from the Alexandria database"}, "values": {"highest_mode_slope_cm-1_per_GPa": 4.6, "highest_mode_gruneisen_parameter": 0.31, "least_gruneisen_parameter_of_modes_from_50_cm-1": -0.2, "modes": [{"frequency_cm-1": 25, "symmetry": "Au", "allowed_in": "infrared", "gruneisen_parameter": null, "slope_cm-1_per_GPa": null, "kinetic_energy_and_motion": "S 64%, Sr 33%"}, {"frequency_cm-1": 57, "symmetry": "Bg", "allowed_in": "Raman", "gruneisen_parameter": 2.9, "slope_cm-1_per_GPa": 4.5, "kinetic_energy_and_motion": "Sr 48%, Ba 33%, S 18%"}, {"frequency_cm-1": 60, "symmetry": "Ag", "allowed_in": "Raman", "gruneisen_parameter": -0.2, "slope_cm-1_per_GPa": -0.3, "kinetic_energy_and_motion": "Ba 75%"}, {"frequency_cm-1": 71, "symmetry": "Au", "allowed_in": "infrared", "gruneisen_parameter": 2.4, "slope_cm-1_per_GPa": 4.5, "kinetic_energy_and_motion": "Ba 57%, Sr 30%"}, {"frequency_cm-1": 78, "symmetry": "Bu", "allowed_in": "infrared", "gruneisen_parameter": 1.4, "slope_cm-1_per_GPa": 3.0, "kinetic_energy_and_motion": "Ba 59%, Sr 28%"}, {"frequency_cm-1": 84, "symmetry": "Bg", "allowed_in": "Raman", "gruneisen_parameter": 1.4, "slope_cm-1_per_GPa": 3.2, "kinetic_energy_and_motion": "Ba 60%, Sr 29%"}, {"frequency_cm-1": 85, "symmetry": "Ag", "allowed_in": "Raman", "gruneisen_parameter": 1.7, "slope_cm-1_per_GPa": 3.9, "kinetic_energy_and_motion": "Ba 74%"}, {"frequency_cm-1": 95, "symmetry": "Ag", "allowed_in": "Raman", "gruneisen_parameter": 0.8, "slope_cm-1_per_GPa": 2.2, "kinetic_energy_and_motion": "Sr 56%, S 20%, Ba 16%"}, {"frequency_cm-1": 106, "symmetry": "Ag", "allowed_in": "Raman", "gruneisen_parameter": 0.7, "slope_cm-1_per_GPa": 1.9, "kinetic_energy_and_motion": "Sr 54%, S 26%, Ba 20%"}, {"frequency_cm-1": 108, "symmetry": "Bg", "allowed_in": "Raman", "gruneisen_parameter": 2.1, "slope_cm-1_per_GPa": 6.0, "kinetic_energy_and_motion": "S 77%, Si 18%; shifts SiS₄ groups"}, {"frequency_cm-1": 119, "symmetry": "Au", "allowed_in": "infrared", "gruneisen_parameter": 2.1, "slope_cm-1_per_GPa": 6.8, "kinetic_energy_and_motion": "S 92%; turns SiS₄ groups"}, {"frequency_cm-1": 123, "symmetry": "Bu", "allowed_in": "infrared", "gruneisen_parameter": 1.3, "slope_cm-1_per_GPa": 4.3, "kinetic_energy_and_motion": "Ba 55%, S 26%, Sr 18%"}, {"frequency_cm-1": 124, "symmetry": "Bg", "allowed_in": "Raman", "gruneisen_parameter": 1.1, "slope_cm-1_per_GPa": 3.9, "kinetic_energy_and_motion": "S 83%, Sr 16%; turns SiS₄ groups"}, {"frequency_cm-1": 144, "symmetry": "Bu", "allowed_in": "infrared", "gruneisen_parameter": 1.2, "slope_cm-1_per_GPa": 4.7, "kinetic_energy_and_motion": "S 52%, Sr 38%"}, {"frequency_cm-1": 146, "symmetry": "Ag", "allowed_in": "Raman", "gruneisen_parameter": 1.5, "slope_cm-1_per_GPa": 6.0, "kinetic_energy_and_motion": "S 62%, Si 18%; shifts SiS₄ groups"}, {"frequency_cm-1": 156, "symmetry": "Bu", "allowed_in": "infrared", "gruneisen_parameter": 1.6, "slope_cm-1_per_GPa": 6.5, "kinetic_energy_and_motion": "S 62%, Sr 22%"}, {"frequency_cm-1": 156, "symmetry": "Bg", "allowed_in": "Raman", "gruneisen_parameter": 1.1, "slope_cm-1_per_GPa": 4.6, "kinetic_energy_and_motion": "S 94%; turns SiS₄ groups"}, {"frequency_cm-1": 158, "symmetry": "Ag", "allowed_in": "Raman", "gruneisen_parameter": 1.1, "slope_cm-1_per_GPa": 4.7, "kinetic_energy_and_motion": "S 58%, Sr 30%; shifts SiS₄ groups"}, {"frequency_cm-1": 160, "symmetry": "Au", "allowed_in": "infrared", "gruneisen_parameter": 1.1, "slope_cm-1_per_GPa": 4.7, "kinetic_energy_and_motion": "S 79%; turns SiS₄ groups"}, {"frequency_cm-1": 164, "symmetry": "Bu", "allowed_in": "infrared", "gruneisen_parameter": 1.0, "slope_cm-1_per_GPa": 4.6, "kinetic_energy_and_motion": "S 47%, Sr 41%"}, {"frequency_cm-1": 164, "symmetry": "Ag", "allowed_in": "Raman", "gruneisen_parameter": 1.0, "slope_cm-1_per_GPa": 4.5, "kinetic_energy_and_motion": "S 76%, Sr 20%"}, {"frequency_cm-1": 193, "symmetry": "Au", "allowed_in": "infrared", "gruneisen_parameter": 0.84, "slope_cm-1_per_GPa": 4.4, "kinetic_energy_and_motion": "S 99%; bends SiS₄ groups"}, {"frequency_cm-1": 207, "symmetry": "Bg", "allowed_in": "Raman", "gruneisen_parameter": 0.81, "slope_cm-1_per_GPa": 4.6, "kinetic_energy_and_motion": "S 96%; bends SiS₄ groups"}, {"frequency_cm-1": 215, "symmetry": "Ag", "allowed_in": "Raman", "gruneisen_parameter": 0.65, "slope_cm-1_per_GPa": 3.8, "kinetic_energy_and_motion": "S 89%; bends SiS₄ groups"}, {"frequency_cm-1": 221, "symmetry": "Bu", "allowed_in": "infrared", "gruneisen_parameter": 0.51, "slope_cm-1_per_GPa": 3.0, "kinetic_energy_and_motion": "S 95%; bends SiS₄ groups"}, {"frequency_cm-1": 228, "symmetry": "Au", "allowed_in": "infrared", "gruneisen_parameter": 0.27, "slope_cm-1_per_GPa": 1.7, "kinetic_energy_and_motion": "S 84%, Si 16%; bends SiS₄ groups"}, {"frequency_cm-1": 231, "symmetry": "Bg", "allowed_in": "Raman", "gruneisen_parameter": 0.23, "slope_cm-1_per_GPa": 1.4, "kinetic_energy_and_motion": "S 87%; bends SiS₄ groups"}, {"frequency_cm-1": 268, "symmetry": "Bu", "allowed_in": "infrared", "gruneisen_parameter": 0.39, "slope_cm-1_per_GPa": 2.9, "kinetic_energy_and_motion": "S 85%; bends SiS₄ groups"}, {"frequency_cm-1": 275, "symmetry": "Ag", "allowed_in": "Raman", "gruneisen_parameter": 0.44, "slope_cm-1_per_GPa": 3.3, "kinetic_energy_and_motion": "S 89%; bends SiS₄ groups"}, {"frequency_cm-1": 283, "symmetry": "Ag", "allowed_in": "Raman", "gruneisen_parameter": 0.5, "slope_cm-1_per_GPa": 3.9, "kinetic_energy_and_motion": "S 88%; bends SiS₄ groups"}, {"frequency_cm-1": 289, "symmetry": "Bu", "allowed_in": "infrared", "gruneisen_parameter": 0.49, "slope_cm-1_per_GPa": 3.8, "kinetic_energy_and_motion": "S 86%; bends SiS₄ groups"}, {"frequency_cm-1": 408, "symmetry": "Bu", "allowed_in": "infrared", "gruneisen_parameter": 0.55, "slope_cm-1_per_GPa": 6.0, "kinetic_energy_and_motion": "S 99%; stretches Si–S symmetrically"}, {"frequency_cm-1": 408, "symmetry": "Ag", "allowed_in": "Raman", "gruneisen_parameter": 0.55, "slope_cm-1_per_GPa": 6.1, "kinetic_energy_and_motion": "S 99%; stretches Si–S symmetrically"}, {"frequency_cm-1": 523, "symmetry": "Au", "allowed_in": "infrared", "gruneisen_parameter": 0.52, "slope_cm-1_per_GPa": 7.4, "kinetic_energy_and_motion": "Si 63%, S 37%; stretches Si–S antisymmetrically"}, {"frequency_cm-1": 523, "symmetry": "Ag", "allowed_in": "Raman", "gruneisen_parameter": 0.55, "slope_cm-1_per_GPa": 7.8, "kinetic_energy_and_motion": "Si 65%, S 35%; stretches Si–S antisymmetrically"}, {"frequency_cm-1": 524, "symmetry": "Bg", "allowed_in": "Raman", "gruneisen_parameter": 0.49, "slope_cm-1_per_GPa": 6.9, "kinetic_energy_and_motion": "Si 63%, S 37%; stretches Si–S antisymmetrically"}, {"frequency_cm-1": 528, "symmetry": "Bu", "allowed_in": "infrared", "gruneisen_parameter": 0.61, "slope_cm-1_per_GPa": 8.7, "kinetic_energy_and_motion": "Si 67%, S 33%; stretches Si–S antisymmetrically"}, {"frequency_cm-1": 536, "symmetry": "Ag", "allowed_in": "Raman", "gruneisen_parameter": 0.26, "slope_cm-1_per_GPa": 3.8, "kinetic_energy_and_motion": "Si 65%, S 35%; stretches Si–S antisymmetrically"}, {"frequency_cm-1": 546, "symmetry": "Bu", "allowed_in": "infrared", "gruneisen_parameter": 0.31, "slope_cm-1_per_GPa": 4.6, "kinetic_energy_and_motion": "Si 63%, S 37%; stretches Si–S antisymmetrically"}], "bulk_modulus_GPa": 37, "percent_change_of_axes_for_1_percent_of_volume": {"a": 0.56, "b": 0.33, "c": 0.05}}, "ground_state": {"method": "r²SCAN+rVV10", "program": "dft", "energy_above_hull_meV_per_atom": 0, "magnetic_order": "none"}, "notes_on_the_results": {"notes": ["A separate calculation of its harmonic spectrum, by frozen waves, found no imaginary mode at its own wavevectors."]}, "run_times": {"this_property": ["r²SCAN+rVV10 relaxation in a fixed cell, 9 runs (14 atoms, 120 k-points): from 11 s (2 steps) to 28 s (5 steps) on 16 vCPUs (AMD EPYC), summing to 2.8 min.", "r²SCAN+rVV10 finite-difference Γ-point phonons with their ground state, 3 runs (14 atoms, 24 k-points): 75 s to 2.8 min each on 16 vCPUs (Intel Xeon), summing to 5.4 min.", "Together these used 2.2 vCPU-hours."]}}